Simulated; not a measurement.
{"formula": "La21Mn8C12Sb7", "space_group": "Fm-3m", "property": "a calculation that gave no result", "of": {"calculation": "small strains"}, "method": {"name": "small strains, for the crystal as relaxed in r²SCAN", "program": "The DFT code for the ground state"}, "notes": ["The remaining notes are on the crystal's structure and ground state.", "r²SCAN can give a metal moments that are too large, or that the real one lacks, and can choose the wrong order."], "caution": "The crystal's structure or ground state is in some doubt; see the notes after the results.", "structure": {"cell": {"a": 16.609}, "sites": [["La", "4a", 0, 0, 0], ["La", "32f", 0.1369, 0.1369, 0.1369], ["La", "48i", 0.5, 0.1702, 0.1702], ["Mn", "32f", 0.3065, 0.3065, 0.3065], ["C", "48g", 0.1043, 0.25, 0.25], ["Sb", "4b", 0.5, 0.5, 0.5], ["Sb", "24e", 0.2065, 0, 0]], "relaxed_in": "r²SCAN", "starting_structure": "a measured one from the Crystallography Open Database"}, "ground_state": {"method": "r²SCAN", "program": "dft", "energy_above_hull_meV_per_atom": 0, "magnetic_order": "antiferromagnetic"}, "notes_on_the_results": {"notes": ["A strained cell's electrons did not reach self-consistency.", "The remaining notes are on the crystal's structure and ground state.", "In its magnetic order, a distortion strains the crystal by up to 0.3% and shifts atoms by up to 0.04 Å, which is averaged out in the structure that is given."]}, "run_times": {"this_calculation": ["r²SCAN relaxation in a fixed cell for the elastic constants, with its SCF unconverged, 8 runs (48 atoms, 5×5×5 k-mesh, spin-polarised): from 2.4 h to 6.8 h (5 steps) on 16 vCPUs (AMD EPYC), summing to 37 h.", "r²SCAN relaxation in a fixed cell for the elastic constants, 2 runs (48 atoms, 5×5×5 k-mesh, spin-polarised): 3.5 h (13 steps) and 4.2 h (14 steps) on 16 vCPUs (AMD EPYC).", "r²SCAN relaxation in a fixed cell for the elastic constants, 4 runs (48 atoms, 5×5×5 k-mesh, spin-polarised): from 9.3 min (17 steps) to 19 min (10 steps) on 16 vCPUs (AMD EPYC), summing to 61 min.", "Together these used 724 vCPU-hours."]}}